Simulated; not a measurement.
{"formula": "LiSbF6", "space_group": "R-3", "property": "point defect", "of": {"defect": "S on F's site"}, "method": {"name": "DD-RSH-CAM supercell at one k-point, with the atoms held where r²SCAN left them after a search in PBEsol, and corrected for its size", "program": "VASP 6.6.1, with our DFT code for the band gap and the permittivities, and pydefect 0.10.1 for the correction", "known_error": "Four deep acceptors' levels were 0.4 to 1.2 eV deeper than measured."}, "notes": ["Charges from +3 to −1 were calculated, in a supercell of 64 atoms whose images lie 10.2 Å apart. There, at one mean-value k-point, away from Γ, VASP relaxed 15 defect structures with PBEsol, and then, with r²SCAN, the best at each charge that the defect held. A relaxation stops, often at its first step in the second functional, once it is predicted to gain under 4 meV more in the first or 8 meV in the second, and that gain is counted. One that runs out of steps may have up to 50 meV left. The size correction (after Kumagai and Oba) uses a static permittivity of 4.7 to 5.2 by axis.", "The remaining notes are on the crystal's structure and ground state.", "The gap of a halide in r²SCAN is typically 25 to 35% too narrow, by our tests."], "caution": "Some of these results are doubtful; see the notes after them.", "values": {"host_band_gap_eV": 12.64, "stable_charges": [3, 2, 1, 0, -1], "further_charges_may_be_stable": true, "transition_levels": [{"charges": "+3/+2", "above_valence_band_eV": 5.49, "below_conduction_band_eV": 7.15}, {"charges": "+2/+1", "above_valence_band_eV": 6.12, "below_conduction_band_eV": 6.51}, {"charges": "+1/0", "above_valence_band_eV": 6.29, "below_conduction_band_eV": 6.34}, {"charges": "0/-1", "above_valence_band_eV": 9.35, "below_conduction_band_eV": 3.29}]}, "structure": {"cell": {"a": 5.09, "c": 13.609}, "sites": [["Li", "3a", 0, 0, 0], ["Sb", "3b", 0, 0, 0.5], ["F", "18f", 0.0113, 0.3856, 0.2471]], "relaxed_in": "r²SCAN", "starting_structure": "a calculated one from the Materials Project"}, "ground_state": {"method": "r²SCAN", "program": "our DFT code", "energy_above_hull_meV_per_atom": 0, "magnetic_order": "none"}, "notes_on_the_results": {"notes": ["VASP then ran DD-RSH-CAM on five of the defect's structures and on the perfect cell, with the atoms held. Those are the states that were stable in r²SCAN or might become so, and the hybrid hasn't tested any other charge. The valence-band top is the perfect cell's highest level, moved by r²SCAN's step from its k-point to the true top, and the gap of 12.6 eV is DD-RSH-CAM's by our DFT code. These values leave out spin–orbit coupling, which hardly changes the ground state's gap. DD-RSH-CAM's share of exact exchange falls from 100% at short range to 49% at long range, which is the inverse of the crystal's electronic permittivity, and is half way between at 0.3 Å.", "As the Fermi level rises through the gap, the defect's charge goes from +3 to +2, then +1, then 0, then −1. (+3/+2) lies 5.49 eV above the valence-band top and 7.15 eV below the conduction-band bottom. (+2/+1) lies 6.12 eV above the valence-band top and 6.51 eV below the conduction-band bottom. (+1/0) lies 6.29 eV above the valence-band top and 6.34 eV below the conduction-band bottom. (0/−1) lies 9.35 eV above the valence-band top and 3.29 eV below the conduction-band bottom.", "Counting from the valence-band top, the study from r²SCAN's energies, in HSE06's gap of 7.8 eV, has (+3/+2) at 2.01 eV; (+2/+1) at 2.82 eV; (+1/0) at 3.44 eV; (0/−1) at 5.92 eV. That puts (+3/+2) 5.75 eV, (+2/+1) 4.94 eV, (+1/0) 4.33 eV and (0/−1) 1.84 eV below HSE06's conduction-band bottom.", "At a charge of −1, it has 1 Sb at 2.23 Å and 1 Li at 2.35 Å, where F had 1 Sb at 1.89 Å and 1 Li at 2.01 Å, and lies 0.6 Å off the site. At a charge of 0, with one unpaired electron and 88% of the atoms' spin on one S, it has 1 Sb at 2.34 Å, 1 Li at 2.45 Å and 3 F at 2.76 to 2.80 Å, where F had 1 Sb at 1.89 Å, 1 Li at 2.01 Å and 1 F at 2.86 Å, and lies 0.6 Å off the site. At a charge of +1, it has 2 F at 1.89 to 2.28 Å, where F had 1 Sb at 1.89 Å and 1 Li at 2.01 Å (of which 1 Li is now 2.59 Å away and 1 Sb is now 2.49 Å away), and lies 0.9 Å off the site, and one F atom has moved 0.8 Å towards the defect's site. At a charge of +2, with one unpaired electron and 82% of the atoms' spin on one S, it has 1 F at 1.64 Å, where F had 1 Sb at 1.89 Å and 1 Li at 2.01 Å (of which 1 Li is now 2.96 Å away and 1 Sb is now 2.61 Å away), and lies 1.0 Å off the site, and one F atom has moved 0.9 Å towards the defect's site. At a charge of +3, it has 2 F at 1.57 to 1.62 Å, where F had 1 Sb at 1.89 Å and 1 Li at 2.01 Å (of which 1 Li is now 3.13 Å away and 1 Sb is now 2.67 Å away), and lies 1.2 Å off the site, and 2 F atoms have moved 0.8 to 0.9 Å towards the defect's site.", "At a charge of +3, DD-RSH-CAM leaves a force of 3.5 eV/Å, net of any in the perfect cell, on an atom, so that state might gain up to some tenths of an eV by relaxing.", "At a charge of +3 at least one starting structure didn't settle, or rearranged the whole cell, and is left out.", "No charge more positive than +3 was calculated, though it may reach one, so a level may be missing. Only the nearest neighbours are listed, so longer bonds may be left out.", "The charge +1 is stable by only 0.08 eV, which is within this method's error, so it may not be stable at all. In our tests on seven alkali halides, DD-RSH-CAM's gap was within 0.45 eV of the measured one in five, and 0.8 and 1.3 eV too wide in the two fluorides. So this gap may be too wide, and levels may lie nearer one edge or both than is given.", "The remaining notes are on the crystal's structure and ground state.", "Learned potentials relaxed some other structures of this formula and put them higher, and DFT didn't calculate them, so one may still be lower."]}, "run_times": {"this_property": ["Our DFT code, r²SCAN DFPT permittivity and Born charges with their ground state (8 atoms, 98 k-points, further k-points of its own for the field's response): 9 s on 16 vCPUs (AMD EPYC).", "Our DFT code, RPA@r²SCAN dielectric matrix at one q-point with its ground state (8 atoms, 9 k-points, 913 empty bands, 150 eV screening cutoff): 10 s on 16 vCPUs (Intel Xeon).", "Our DFT code, DD-RSH-CAM single point (8 atoms, 4×4×4 k-mesh): 32 s on 16 vCPUs (Intel Xeon).", "Our DFT code, DD-RSH-CAM's screened stand-in single point with band energies (8 atoms, 4×4×4 k-mesh, bands at 1 k-point): 19 s on 16 vCPUs (AMD EPYC).", "Our DFT code, r²SCAN single point (8 atoms, 98 k-points): 5 s on 4 vCPUs (AMD EPYC).", "Our DFT code, HSE06 single point with band energies (8 atoms, 4×4×4 k-mesh, bands at 1 k-point): 11 s on 16 vCPUs (AMD EPYC).", "Our DFT code, r²SCAN single point with band energies (8 atoms, 6×6×6 k-mesh, bands at 4 k-points): 4 s on 4 vCPUs (AMD EPYC).", "Our DFT code, r²SCAN DFPT Γ-point phonons, permittivity and Born charges with their ground state (8 atoms, 98 k-points, further k-points of its own for the field's response): 11 s on 16 vCPUs (AMD EPYC).", "pydefect, finite-size charge corrections, 20 runs: 2 to 3 s each on 4 vCPUs, summing to 48 s.", "Its runs, timed or not, include those on the perfect crystal, and the semilocal search for the defect's structures."]}}